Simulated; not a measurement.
{"formula": "PdGe", "space_group": "Pnma", "property": "relaxed structure and formation energy", "method": {"name": "r²SCAN", "program": "dft", "known_error": "On alloys and other crystals with few anions or none in our tests, it missed measured formation enthalpies by 0.05 eV per atom and volumes by 1.5% on average."}, "notes": ["A learned potential took the relaxation's first steps, and DFT finished it. No distortion of lower symmetry was looked for, except any that an order of spins or orbitals brings, so the crystal may be unstable against one.", "The hull is built from a list of measured and predicted phases of these elements, in the same method. Most of those were relaxed by a learned potential and then loosely by DFT, which in a few left the potential's cell as it was.", "In our tests the cohesive energies of 22 transition metals missed by 0.4 eV per atom on average, and a compound carries its elements' errors in proportion.", "The states at the Fermi level are averaged over about 0.1 eV.", "The formation energy is relative to fcc Pd (ferromagnetic in r²SCAN, unlike the real metal; the moments lower it by about 10 meV per atom) and diamond Ge."], "structure": {"cell": {"a": 5.788, "b": 3.546, "c": 6.291}, "sites": [["Pd", "4c", 0.003, 0.25, 0.1913], ["Ge", "4c", 0.1857, 0.25, 0.5771]], "relaxed_in": "r²SCAN", "before_relaxation": {"source": "a measured one from the Crystallography Open Database", "space_group": "Pnma", "cell": {"a": 5.782, "b": 3.481, "c": 6.259}, "sites": [["Pd", "4c", 0.005, 0.25, 0.188], ["Ge", "4c", 0.19, 0.25, 0.575]]}}, "values": {"formation_energy_eV_per_atom": -0.418, "energy_above_hull_meV_per_atom": 0, "cohesive_energy_eV_per_atom": 4.41, "band_gap_eV": 0.0, "states_at_fermi_level_per_eV_per_atom": 0.26, "unenhanced_sommerfeld_coefficient_mJ_per_K2_per_mol_of_atoms": 0.61, "density_g_per_cm3": 9.21, "volume_Å3_per_atom": 16.14, "magnetic_order": "none", "dimensions_of_bonding": 3, "is_polar": false, "nearest_neighbours_Å": {"Pd–Ge": 2.49}, "neighbours": {"Pd": "6 Ge at 2.49 to 2.65 Å and 4 Pd at 2.99 Å", "Ge": "6 Pd at 2.49 to 2.65 Å and 2 Ge at 2.95 Å"}, "lowest_mixture_of_other_formulas": [{"formula": "Pd2Ge", "space_group": "P-62m", "share_of_atoms": 0.75, "formation_energy_eV_per_atom": -0.522, "structure_is_from": "the Materials Project"}, {"formula": "Ge", "share_of_atoms": 0.25}], "energy_above_that_mixture_meV_per_atom": -27}, "measured": ["Measured at an unlisted temperature: a = 5.782 Å, b = 3.481 Å and c = 6.259 Å (Zeitschrift für Metallkunde 41, 358, 1950; COD 1541126). The relaxed volume is 2.5% larger. In the measured cell, the relaxed fractional coordinates put every atom within 0.03 Å of its measured place.", "The measured Debye temperature is 299 K, from the low-temperature heat capacity, on a polycrystal (Hirai et al., arXiv:1803.07238, 2018).", "Measured: volume 15.75 Å³/atom (diffraction)."], "notes_on_the_results": {"notes": ["Learned potentials relaxed some other structures of this formula and put them higher, and DFT didn't calculate them. The nearest is in space group P-1, and is estimated to lie about 95 meV per atom higher.", "The relaxed crystal is itself among the listed phases, one from the Materials Project, and the Materials Project or the COD lists a sample in its space group.", "No lower state came from starting with parallel spins.", "Its electrons could fill whole bands, but these overlap the next by at least 1.91 eV."]}, "run_times": {"relaxation_and_ground_state": ["r²SCAN single point, 5 runs (8 atoms): from 7 s (240 k-points, light settings) to 31 s (672 k-points) on 4 vCPUs, summing to 1.9 min.", "r²SCAN relaxation (8 atoms, 320 k-points, 5 steps): 31 s on 16 vCPUs (Intel Xeon).", "r²SCAN single point with band energies (8 atoms, 350 k-points, bands at 292 k-points): 8 s on 16 vCPUs (AMD EPYC).", "Together these used 18 vCPU-minutes."]}}